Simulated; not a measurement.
{"formula": "Sr4RhAg2", "space_group": "C2/m", "property": "plasma frequency and Fermi velocity", "method": {"name": "r²SCAN", "program": "The DFT code and BoltzTraP2 26.3.1", "known_error": "In our tests on 28 metals, its plasma frequencies missed the measured ones by 13% in the median and were mostly too high, most of all in the magnets Fe and FeSn, at 1.7 and 2.6 times the measured."}, "notes": ["BoltzTraP2 interpolated the bands from 1876 irreducible k-points. The sums over the Fermi surface are at 300 K, without spin–orbit coupling. The plasma frequency is Drude's, unscreened. All electrons are taken to have one mean free path λ, which isn't calculated. Correlations that make electrons heavier are left out."], "structure": {"cell": {"a": 15.913, "b": 4.636, "c": 6.579, "beta": 103.71}, "sites": [["Sr", "4i", 0.1485, 0, 0.8118], ["Sr", "4i", 0.4195, 0, 0.7364], ["Rh", "2a", 0, 0, 0], ["Ag", "4i", 0.2341, 0, 0.3654]], "relaxed_in": "r²SCAN", "starting_structure": "a calculated one from the Alexandria database"}, "values": {"plasma_frequency_eV": 2.92, "rms_fermi_velocity_1e5_m_per_s": 4.47, "resistivity_times_mean_free_path_1e-16_ohm_m2": 28.3, "lowest_plasma_frequency_eV": 2.67, "highest_plasma_frequency_eV": 3.09, "resistivity_times_mean_free_path_along_best_axis_1e-16_ohm_m2": 25.5, "resistivity_times_mean_free_path_along_worst_axis_1e-16_ohm_m2": 33.2}, "ground_state": {"method": "r²SCAN", "program": "dft", "energy_above_hull_meV_per_atom": 46, "magnetic_order": "none"}, "notes_on_the_results": {"notes": ["The plasma frequency is 3.09 eV at 13° from c, 3.00 along b and 2.67 at 13° from the normal to the bc plane, with a root mean square of 2.92. On their own k-mesh, these sums have 0.55 states per eV and atom at the Fermi level.", "The resistivity times λ is 25.5 × 10⁻¹⁶ Ω m² at 8° from c, 27.4 along b and 33.2 at 8° from the normal to the bc plane, with a harmonic mean of 28.3."]}, "run_times": {"this_property": ["r²SCAN single point with band energies, 8 runs (7 atoms, 200 k-points): from 10 s (bands at 95 k-points) to 24 s (bands at 938 k-points) on 16 vCPUs (AMD EPYC), summing to 2.1 min.", "BoltzTraP2, band interpolation and Boltzmann transport, 4 runs (7 atoms, 4 bands): from 3 s (95 irreducible k-points) to 14 s (1,876 irreducible k-points) on 4 vCPUs, summing to 24 s.", "Together these used 36 vCPU-minutes."]}}